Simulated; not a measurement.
{"formula": "Hg2TcI8", "space_group": "C2/m", "property": "orbital make-up of the electronic states", "method": {"name": "r²SCAN+rVV10, with Löwdin's projections of the states", "program": "our DFT code", "known_error": "In our tests on 61 crystals, our DFT code and VASP agreed within 0.05 eV on a centre and 1 point on a share nine times in ten, but another choice of orbitals often changes a share by 10 to 60% of itself, and typically moves a centre by 0.1 eV, or by 0.3 for an early metal's d and 0.7 for a metal's p."}, "notes": ["Our DFT code projects the states on free atoms' orbitals, made orthogonal by Löwdin's method, and our own script averages over energy, so counts and shares are approximate.", "A shell's centre is the mean energy of the middle 80% of its filled states, over all its element's atoms, and its marks are the means around their 10% and 90% points. Its count includes its share of the bonds, so a formally empty shell has one too.", "Energies are from the valence-band top, and states are counted down to −12 eV, or −17 for Hg 5d and I 5p. A shell may have gaps between its marks, so its centre is a mean and needn't be a level. Weight in a distant band can pull a mark far out, and the centre too.", "The shares of the highest filled and the lowest empty state are means over any states that are degenerate with them. Those within 0.3 eV can differ, since a flatter band nearby can outweigh that state.", "The rest of the states lies in shells that aren't named, such as most elements' outer s, or in no orbital, as between the atoms. Most metals' empty p shells aren't projected on, so their neighbours' counts and shares take in part of that weight.", "These states are calculated without spin–orbit coupling, which would split Hg 5d and I 5p, and could mix or swap the make-up of the band edges.", "The remaining notes are on the crystal's structure and ground state.", "The ground state's band edges weren't searched for again with spin–orbit coupling, so its gap with that may be too wide. The ground state's two gaps alone don't show whether spin–orbit coupling has inverted the bands.", "Without a U, the gap in r²SCAN+rVV10 of a compound with moments on an open d shell can be several times too narrow.", "With spin–orbit coupling a gap in r²SCAN+rVV10 is usually too narrow, unless the bands are inverted, so it needn't be nearer the real one than the gap without.", "r²SCAN+rVV10 can choose the wrong magnetic order, or give one to a crystal that really has none."], "caution": "The crystal's structure or ground state is in some doubt; see the notes after the results.", "values": {"filled_shells": {"Hg 5d": {"electrons_per_atom": 10.0, "centre_eV": -6.43, "lower_mark_eV": -6.6, "upper_mark_eV": -5.7}, "Tc 4d": {"electrons_per_atom": 5.6, "centre_eV": -2.97, "lower_mark_eV": -4.1, "upper_mark_eV": -1.0}, "I 5p": {"electrons_per_atom": 5.3, "centre_eV": -1.88, "lower_mark_eV": -4.2, "upper_mark_eV": -0.4}}, "shares_within_0.3_eV_of_the_valence_band_top_percent": {"I 5p": 95, "Tc 4d": 2, "Hg 5d": 2, "the rest": 1}, "shares_within_0.3_eV_of_the_conduction_band_bottom_percent": {"Tc 4d": 69, "I 5p": 23, "the rest": 8}, "shares_of_the_highest_filled_state_percent": {"I 5p": 97, "Hg 5d": 2, "Tc 4d": 1}, "shares_of_the_lowest_empty_state_percent": {"Tc 4d": 69, "I 5p": 19, "Hg 5d": 1, "the rest": 11}}, "structure": {"cell": {"a": 14.87, "b": 8.061, "c": 7.083, "beta": 87.19}, "sites": [["Hg", "4i", 0.1713, 0, 0.5379], ["Tc", "2a", 0, 0, 0], ["I", "4i", 0.1689, 0, 0.1458], ["I", "4i", 0.3379, 0, 0.6741], ["I", "8j", 0.0595, 0.2422, 0.755]], "relaxed_in": "r²SCAN+rVV10", "starting_structure": "a calculated one from the Alexandria database"}, "ground_state": {"method": "r²SCAN+rVV10", "program": "our DFT code", "energy_above_hull_meV_per_atom": 47, "magnetic_order": "antiferromagnetic"}, "notes_on_the_results": {"notes": ["The remaining notes are on the crystal's structure and ground state.", "The crystal's relaxation moved far from the starting structure."]}, "run_times": {"this_property": ["Our DFT code, r²SCAN+rVV10 single point with density of states (22 atoms, 36 k-points, 288-point k-mesh for the density of states, spin-polarised): 8.0 min on 16 vCPUs (Intel Xeon)."]}}